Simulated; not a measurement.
{"reaction": "Ge(NEt2)4 → GeH(NEt2)3 + EtN=CHMe", "what": "β-Hydride elimination from NEt2 in tetrakis(diethylamino)germane, in the gas", "ligands": {"NEt2": "diethylamido"}, "about": "Each species is calculated as one uncharged molecule in vacuum, in its lowest form found, whatever its form in a real solid, liquid or vapour. Molecules are chosen to fill series, and some have never been made.", "series": ["β-Hydride elimination from NEt2 in M(NEt2)4, in the gas", "β-Hydride elimination from X in GeX4, in the gas", "β-Hydride elimination from NEt2 in Ge(NEt2)Z3, in the gas"], "method": {"program": "The DFT code, in Gaussian basis sets, with all electrons and scalar relativity (X2C).", "structures": "Shapes, conformers and spins were searched with the learned potential OrbMol-v2. The lowest few of each spin were then relaxed in PBE0-D3(BJ), which also gave the harmonic vibrations. That used x2c-TZVPPall on C and H, and the energies' basis on other atoms.", "energies": "Single points on those structures, each with a search for lower electronic states, in x2c-TZVPPall (quadruple zeta from K on) with added diffuse functions, and with no counterpoise correction. Open shells are unrestricted, and so is a singlet where that lowers it. Each species has the spin that is lowest in ωB97M-V, which is the main method. ωB97M(2) is a double hybrid.", "thermal_terms": "An ideal gas at 1 bar, of rigid rotors with PBE0-D3(BJ)'s unscaled harmonic vibrations. The entropy of modes under about 100 cm⁻¹ is damped by Grimme's formula. Only one conformer counts, so entropies and free energies of floppy molecules are rough. All the methods share these terms, and the spin–orbit shift.", "charges_and_bond_orders": "Intrinsic charges and spin populations come from the DFT code's own form of intrinsic atomic orbitals, and bond orders are Wiberg–Mayer indices in similar orbitals.", "spin_orbit_coupling": "Only degenerate radicals' first-order lowering is counted, from their PBE0 orbitals, or for a free atom from the DFT code's built-in PBE atom."}, "check_against_measurements": "This kind of step is unchecked, as the check had no such case. On 16 measured enthalpies of reductive elimination (of H2, CH4, SiH4 or a halogen, mostly from groups 13 and 14), ωB97M-V is off by a mean of 11 kJ/mol (3.7%), and passes the marks that were set beforehand.", "check_of_the_search": "Of 139 random reactions that were searched again, with 2.5 times the effort and other random starts, 0 of 263 species and 2 of 32 saddles came out over 4 kJ/mol lower. The largest fall in a barrier was 41 kJ/mol (13%). The reaction enthalpies moved by a mean of 0.1 kJ/mol (0.04%). That leaves out 1 whose repeat hadn't ended.", "products_less_reactants": {"enthalpy_at_298_K_kJ_per_mol": {"ωB97M-V": 97.4, "PBE0-D3(BJ)": 96.9, "r²SCAN-D4": 88.2, "ωB97M(2)": 94.7}, "agreement": "The 4 values agree on its sign. They span 9 kJ/mol, or 9% of ωB97M-V's.", "its_parts_kJ_per_mol": {"ωB97M-V electronic energy": 114.6, "spin–orbit shift": 0.0, "PBE0-D3(BJ) zero-point energy": -18.7, "heating to 298 K": 1.5}, "PBE0-D3(BJ)_entropy_at_298_K_J_per_mol_K": 218, "ωB97M-V_Gibbs_energy_at_1_bar_kJ_per_mol": {"298 K": 32, "500 K": -13, "700 K": -57}, "D3(BJ)_dispersion's_part_of_PBE0's_value_kJ_per_mol": 39.5}, "barrier": {"path": "One step, in the reactant's spin, in which a hydrogen moves from the ligand's β carbon to the centre, through a four-membered ring. No other mechanism was searched, and one may be faster.", "search": "It's the lowest found in 48 tries with the learned potential OrbMol-v2, refined in PBE0-D3(BJ). Only the potential's own saddle, which lies close by, was followed downhill to both sides.", "check_against_measurements": "This reaction counts as unchecked, as the check had too few cases like it. A check on 9 measured activation energies (of β-hydride elimination from alkyls of B, Al and Ga, and of the decay of SiH4, Si2H6 and GeH4) missed its marks, as only 5 gave a saddle in PBE0. With ωB97M-V added for such saddles, 9 of the same cases give one, and ωB97M-V is off by a mean of 10 kJ/mol (6.3%), and most on Si2H6, whose saddle lies under its products. Its changes between like molecules are 83% off, and too few are clear for a verdict.", "from_the_separate_reactants_to_the_saddle_without_tunnelling": {"enthalpy_at_298_K_kJ_per_mol": {"ωB97M-V": 292.8, "PBE0-D3(BJ)": 280.1, "r²SCAN-D4": 265.2, "ωB97M(2)": 291.3}, "agreement": "The 4 values agree on its sign. They span 28 kJ/mol, or 9% of ωB97M-V's.", "its_parts_kJ_per_mol": {"ωB97M-V electronic energy": 310.8, "spin–orbit shift": 0.0, "PBE0-D3(BJ) zero-point energy": -16.9, "heating to 298 K": -1.0}, "PBE0-D3(BJ)_entropy_at_298_K_J_per_mol_K": -6, "ωB97M-V_Gibbs_energy_at_1_bar_kJ_per_mol": {"298 K": 294, "500 K": 295, "700 K": 295}, "D3(BJ)_dispersion's_part_of_PBE0's_value_kJ_per_mol": 2.5}, "saddle_in_PBE0-D3(BJ)": {"imaginary_wavenumber_cm⁻¹": 721, "breaking": [{"bond": "C–H", "length_Å": 1.863, "order": 0.2}, {"bond": "Ge–N", "length_Å": 2.059, "order": 0.44}], "forming": [{"bond": "Ge–H", "length_Å": 1.803, "order": 0.43}], "moving_hydrogen's_intrinsic_charge_e": -0.28, "centre's_intrinsic_charge_e": 1.18, "atoms_Å": "Ge 0.000 0.000 0.000; C 0.881 3.109 -2.336; C -0.131 2.001 -2.082; N 0.443 0.761 -1.611; C 1.431 0.147 -2.466; C 0.865 -0.338 -3.793; H 1.471 3.311 -1.440; H 0.364 4.028 -2.620; H 1.573 2.861 -3.143; H -0.709 1.835 -3.004; H -0.851 2.331 -1.335; H 1.867 -0.693 -1.922; H 2.267 0.832 -2.659; H 0.044 -1.039 -3.627; H 0.483 0.487 -4.398; H 1.638 -0.843 -4.376; C 3.092 0.684 2.205; C 1.713 0.282 1.837; N 0.698 1.078 1.609; C 0.877 2.509 1.471; C 0.875 3.230 2.807; H 3.154 0.775 3.295; H 3.387 1.635 1.766; H 3.792 -0.092 1.897; H 1.456 -0.755 2.040; H 1.747 -0.429 0.116; H 1.797 2.738 0.919; H 0.053 2.875 0.857; H 1.712 2.916 3.433; H -0.048 3.020 3.350; H 0.950 4.309 2.659; C 0.430 -3.587 -1.213; C 0.687 -2.814 0.072; N -0.301 -1.795 0.336; C -1.496 -2.273 0.995; C -1.324 -2.513 2.489; H -0.558 -4.054 -1.206; H 1.173 -4.376 -1.351; H 0.475 -2.918 -2.074; H 1.670 -2.336 0.016; H 0.734 -3.515 0.916; H -1.828 -3.203 0.514; H -2.300 -1.557 0.842; H -0.527 -3.232 2.692; H -2.244 -2.904 2.930; H -1.073 -1.580 2.998; C -2.775 2.339 1.771; C -2.353 0.909 1.451; N -1.733 0.721 0.157; C -2.641 0.354 -0.911; C -3.657 1.417 -1.305; H -1.917 3.011 1.749; H -3.215 2.389 2.771; H -3.509 2.720 1.061; H -1.659 0.588 2.232; H -3.235 0.254 1.544; H -2.039 0.106 -1.790; H -3.200 -0.565 -0.662; H -4.199 1.098 -2.198; H -4.394 1.583 -0.519; H -3.169 2.369 -1.523"}}, "rates": {"method": "Transition-state theory for this one path, with no tunnelling or recrossing. It's capped where the step or its reverse would outrun the collisions of hard spheres 5 Å across. It's the forward rate alone, in the high-pressure limit, so a small molecule at a reactor's pressure can be far slower, and a surface far faster. The rates aren't checked against measurements, and an error of 10 kJ/mol changes one 8-fold at 300 °C. The methods share their entropies, whose error can be tenfold too, and isn't in the spread.", "200 °C": {"log10_of_the_rate_per_s": {"ωB97M-V": -19.6, "PBE0-D3(BJ)": -18.2, "r²SCAN-D4": -16.5, "ωB97M(2)": -19.4}, "spread_across_methods_in_powers_of_ten": 3.1, "in_ωB97M-V": {"set_by": "the saddle", "ΔH_kJ_per_mol": 293, "log10_of_the_prefactor_of_exp(−ΔH/RT)_per_s": 12.8}}, "300 °C": {"log10_of_the_rate_per_s": {"ωB97M-V": -13.8, "PBE0-D3(BJ)": -12.6, "r²SCAN-D4": -11.3, "ωB97M(2)": -13.7}, "spread_across_methods_in_powers_of_ten": 2.5, "in_ωB97M-V": {"set_by": "the saddle", "ΔH_kJ_per_mol": 293, "log10_of_the_prefactor_of_exp(−ΔH/RT)_per_s": 12.9}}, "400 °C": {"log10_of_the_rate_per_s": {"ωB97M-V": -9.7, "PBE0-D3(BJ)": -8.8, "r²SCAN-D4": -7.6, "ωB97M(2)": -9.6}, "spread_across_methods_in_powers_of_ten": 2.1, "in_ωB97M-V": {"set_by": "the saddle", "ΔH_kJ_per_mol": 293, "log10_of_the_prefactor_of_exp(−ΔH/RT)_per_s": 13.0}}}, "species": [{"species": "Ge(NEt2)4", "name": "tetrakis(diethylamino)germane", "formula": "C16H40GeN4", "spin": "singlet", "starts_relaxed": {"by the learned potential": 56, "by DFT, until clearly higher": 2}, "in_PBE0-D3(BJ)": {"bonds_to_the_centre": [{"ligand": "NEt2", "count": 4, "distances_Å": {"Ge–N": 1.83}, "bond_order": 0.82, "relaxed_force_constant_N_per_m": 334, "ligand's_intrinsic_charge_e": -0.33}], "angles_degrees": {"N–Ge–N": [105, 111, 112, 114]}, "centre's_charge_e": {"intrinsic": 1.3, "Bader": 2.22}, "dipole_moment_D": 0.34, "highest_filled_level_eV": -5.85, "orbital_gap_eV": 5.64, "zero_point_energy_kJ_per_mol": 1464.8, "entropy_at_298_K_J_per_mol_K": 774, "strongest_harmonic_infrared_bands_[cm⁻¹,km/mol]": [[1051, 254], [1246, 144], [2948, 162], [3046, 242], [3121, 301]], "atoms_Å": "Ge 0.000 0.000 0.000; C 2.419 2.347 -1.732; C 0.959 1.934 -1.831; N 0.712 0.522 -1.603; C 0.476 -0.271 -2.791; C 1.712 -0.493 -3.647; H 2.802 2.162 -0.728; H 2.533 3.413 -1.948; H 3.039 1.787 -2.433; H 0.572 2.201 -2.823; H 0.378 2.537 -1.125; H -0.305 0.195 -3.415; H 0.081 -1.239 -2.477; H 2.099 0.446 -4.045; H 2.506 -0.965 -3.063; H 1.477 -1.140 -4.496; C 3.294 0.525 1.554; C 1.921 0.140 2.085; N 0.796 0.787 1.444; C 0.645 2.210 1.670; C 0.398 2.578 3.124; H 3.480 1.597 1.653; H 3.390 0.263 0.499; H 4.078 0.003 2.108; H 1.884 0.337 3.163; H 1.788 -0.938 1.982; H 1.513 2.779 1.303; H -0.209 2.548 1.078; H 1.252 2.339 3.760; H -0.473 2.049 3.516; H 0.216 3.651 3.213; C 1.370 -3.615 -1.214; C 1.451 -2.437 -0.255; N 0.172 -1.817 0.022; C -0.782 -2.595 0.784; C -0.453 -2.759 2.262; H 0.771 -4.431 -0.806; H 2.369 -4.010 -1.410; H 0.928 -3.315 -2.165; H 2.104 -1.674 -0.688; H 1.949 -2.770 0.668; H -0.890 -3.583 0.324; H -1.759 -2.115 0.687; H 0.513 -3.247 2.408; H -1.210 -3.370 2.760; H -0.419 -1.787 2.759; C -3.240 1.831 1.595; C -2.429 0.562 1.389; N -1.754 0.488 0.113; C -2.595 0.305 -1.054; C -2.811 1.567 -1.875; H -2.610 2.715 1.490; H -3.686 1.841 2.593; H -4.053 1.908 0.870; H -1.671 0.490 2.172; H -3.096 -0.306 1.523; H -2.169 -0.467 -1.706; H -3.565 -0.093 -0.728; H -3.458 1.367 -2.733; H -3.267 2.355 -1.276; H -1.858 1.943 -2.249"}}, {"species": "GeH(NEt2)3", "name": "tris(diethylamino)germane", "formula": "C12H31GeN3", "spin": "singlet", "starts_relaxed": {"by the learned potential": 92, "by DFT, until clearly higher": 2}, "in_PBE0-D3(BJ)": {"bonds_to_the_centre": [{"ligand": "H", "count": 1, "distances_Å": {"Ge–H": 1.537}, "bond_order": 0.87, "relaxed_force_constant_N_per_m": 256, "ligand's_intrinsic_charge_e": -0.13}, {"ligand": "NEt2", "count": 3, "distances_Å": {"Ge–N": 1.826}, "bond_order": 0.86, "relaxed_force_constant_N_per_m": 342, "ligand's_intrinsic_charge_e": -0.3}], "angles_degrees": {"H–Ge–N": [105, 119], "N–Ge–N": [105, 119]}, "centre's_charge_e": {"intrinsic": 1.08, "Bader": 2.01}, "dipole_moment_D": 0.33, "highest_filled_level_eV": -5.72, "orbital_gap_eV": 5.5, "zero_point_energy_kJ_per_mol": 1118.0, "entropy_at_298_K_J_per_mol_K": 661, "strongest_harmonic_infrared_bands_[cm⁻¹,km/mol]": [[1047, 177], [2980, 193], [3047, 146], [3119, 193], [3126, 164]], "atoms_Å": "Ge 0.000 0.000 0.000; H 0.299 1.430 0.480; C 2.346 -0.919 2.395; C 1.555 -1.834 1.469; N 0.209 -1.386 1.170; C -0.755 -1.550 2.241; C -1.227 -2.986 2.407; H 2.488 0.062 1.937; H 3.333 -1.339 2.604; H 1.838 -0.773 3.351; H 2.100 -1.938 0.529; H 1.503 -2.838 1.904; H -0.351 -1.191 3.199; H -1.618 -0.917 2.021; H -1.952 -3.059 3.222; H -0.401 -3.659 2.641; H -1.702 -3.344 1.492; C -2.130 1.460 -2.414; C -2.353 1.221 -0.925; N -1.786 -0.004 -0.402; C -2.425 -1.236 -0.818; C -3.787 -1.455 -0.177; H -2.590 2.400 -2.727; H -2.566 0.663 -3.020; H -1.064 1.508 -2.644; H -1.924 2.057 -0.364; H -3.427 1.243 -0.711; H -2.534 -1.288 -1.912; H -1.768 -2.065 -0.543; H -4.495 -0.670 -0.449; H -3.703 -1.471 0.911; H -4.212 -2.407 -0.504; C 0.457 -1.568 -3.359; C 1.193 -1.586 -2.026; N 1.215 -0.323 -1.322; C 1.947 0.760 -1.933; C 3.455 0.558 -1.916; H 0.924 -0.882 -4.069; H 0.463 -2.562 -3.812; H -0.580 -1.258 -3.225; H 2.219 -1.943 -2.188; H 0.725 -2.326 -1.369; H 1.711 1.679 -1.388; H 1.619 0.936 -2.968; H 3.813 0.438 -0.892; H 3.750 -0.327 -2.482; H 3.963 1.416 -2.362"}}, {"species": "EtN=CHMe", "name": "N-ethylethanimine", "formula": "C4H9N", "smiles": "CC=NCC", "spin": "singlet"}], "run_times": ["search over shapes, conformers and spins, with the learned potential OrbMol-v2, 3 runs (14 to 61 atoms): 39 to 2,612 s each on 4 vCPUs (AMD EPYC).", "PBE0-D3(BJ) relaxations and vibrations, in the DFT code (61 atoms): 993 s on 32 vCPUs (AMD EPYC).", "single points in four functionals, with PBE0's charges and bond orders, in the DFT code, 2 runs (61 atoms): 425 to 524 s each on 32 vCPUs (AMD EPYC).", "PBE0-D3(BJ) relaxations and vibrations, in the DFT code (47 atoms): 948 s on 16 vCPUs (AMD EPYC).", "single points in four functionals, with PBE0's charges and bond orders, in the DFT code (47 atoms): 490 s on 16 vCPUs (AMD EPYC).", "PBE0-D3(BJ) relaxations and vibrations, in the DFT code (14 atoms): 23 s on 4 vCPUs (AMD EPYC).", "single points in four functionals, with PBE0's charges and bond orders, in the DFT code (14 atoms): 47 s on 4 vCPUs (AMD EPYC).", "search for the saddle point, with the learned potential OrbMol-v2 (61 atoms): 4,498 s on 4 vCPUs (AMD EPYC).", "PBE0-D3(BJ) saddle search and vibrations, in the DFT code (61 atoms): 782 s on 32 vCPUs (AMD EPYC)."]}